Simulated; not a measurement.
{"formula": "GeOF2", "space_group": "Pnna", "property": "lattice thermal conductivity", "of": {"temperature_K": 300}, "method": {"name": "the phonons' Boltzmann equation with three-phonon, four-phonon and isotope scattering, and wave-like tunnelling between branches, on forces from r²SCAN+rVV10", "program": "The DFT code, phono3py 4.13 and FourPhonon 1.3, with our own scripts for the force constants", "known_error": "Our test against measurement left out runs that failed such a check."}, "notes": ["The crystal is taken as perfectly ordered, and any mixing of its elements on one kind of site, as in a solid solution, would usually lower the conductivity, and greatly if their masses differ widely.", "Wavevectors q are in the reciprocal axes of the conventional cell.", "The remaining notes are on the crystal's structure and ground state.", "The gap of a halide in r²SCAN+rVV10 is typically 25 to 35% too narrow, by our tests."], "caution": "Some of these results are doubtful; see the notes after them.", "structure": {"cell": {"a": 4.256, "b": 4.55, "c": 11.732}, "sites": [["Ge", "4c", 0.25, 0, 0.1655], ["O", "4d", 0.0433, 0.25, 0.25], ["F", "8e", -0.0048, 0.6994, 0.4148]], "relaxed_in": "r²SCAN+rVV10", "starting_structure": "a calculated one from the Alexandria database"}, "values": {"conductivity_W_per_m_K": null}, "ground_state": {"method": "r²SCAN+rVV10", "program": "dft", "energy_above_hull_meV_per_atom": 91, "magnetic_order": "none"}, "notes_on_the_results": {"notes": ["The conductivity isn't settled, since much of the heat would pass by tunnelling between modes, which this method overestimates in a crystal of weakly bound layers, chains or molecules.", "The solution itself came to 1.10 W/(m K), as a mean over directions. That and the figures below may be far off, and count as no values. The force constants were fitted to the forces in 86 randomly displaced supercells, with Born charges found by perturbation theory with r²SCAN.", "By direction, the solution came to 0.83 W/(m K) along a, 1.68 along b and 0.79 along c. The lowest isn't settled, since much of it is tunnelling between modes, which this method overestimates across weakly bound layers or chains. The middle principal value, 0.83, may be too high, since 25% of it is tunnelling between modes, which this method overestimates across weakly bound chains or molecules.", "The heat capacity is 2.20 MJ/(m³ K). In displacements as large as classical thermal motion's, the cubic forces are 17% of the harmonic ones. The strongest bonds set that figure, which says little of a loosely held atom. Over all the modes, most of which carry little heat, the phonons' widths are on average 6.4% of their frequencies, and would be 3.9% without four-phonon scattering. Four-phonon collisions make 32% of the scattering of those that carry the heat.", "Half of the heat is carried by phonons below 127 cm⁻¹, and nine tenths below 564, in a spectrum that reaches 914 and whose widest gap runs from 359 to 545. Half is carried by free paths of over 1.6 nm, in modes that hold 9.6% of the heat capacity. Half is carried by phonons that are faster than 1.5 km/s, and half by those that live longer than 0.90 ps. These medians follow whichever modes still carry the heat, so more scattering can raise them.", "By frequency, in steps of 100 cm⁻¹ from zero, the shares of the heat are 47, 13, 16, 13, 0, 4 and 3%, with 4% above 700. By branch, counted from the lowest at each wavevector, the first 6 carry 9, 12, 11, 5, 4 and 2%, and the other 42 together 56%.", "These are the 8 modes with the largest shares of the heat on this mesh of 605 wavevectors, each with its number of equivalent wavevectors, its frequency, speed and lifetime, and their joint share: branch 3 at q = (1/11, 0, 0), ×2, 17 cm⁻¹, 2.3 km/s, 12 ps, 1.0%; branch 2 at q = (1/11, 1/11, 1/5), ×8, 21 cm⁻¹, 1.8 km/s, 6.0 ps, 0.8%; branch 2 at q = (1/11, 0, 0), ×2, 12 cm⁻¹, 1.5 km/s, 22 ps, 0.8%; branch 2 at q = (1/11, 1/11, 0), ×4, 18 cm⁻¹, 1.7 km/s, 10 ps, 0.8%; branch 2 at q = (1/11, 0, 1/5), ×4, 16 cm⁻¹, 1.6 km/s, 12 ps, 0.8%; branch 3 at q = (0, 0, 1/5), ×2, 12 cm⁻¹, 2.2 km/s, 13 ps, 0.7%; branch 3 at q = (0, 1/11, 1/5), ×4, 22 cm⁻¹, 2.4 km/s, 5.0 ps, 0.7%; branch 2 at q = (0, 1/11, 0), ×2, 12 cm⁻¹, 1.7 km/s, 16 ps, 0.7%. The modes nearest Γ also stand for the longer waves that the mesh misses, so their shares, and those of the lowest frequencies, depend on the mesh. The four-phonon rates are sampled at random, so the lifetime and share of a mode that is scattered mostly that way can be far off.", "It would be 39% higher without four-phonon scattering, 1% higher with one isotope of each element, and the same by relaxation times, which treat every collision as resisting the flow. Tunnelling between modes gives 30% of it, or 0.32 W/(m K), which is left out of the shares of the heat above. Our own correction for the longest sound waves, which phono3py's mesh samples poorly, gives 4% of the conductivity. In grains of 100 nm, whose walls scatter every phonon, it is 1.07 W/(m K), or 97% as much. That includes 0.33 W/(m K) of tunnelling, which was calculated again with the walls' scattering added to the modes' widths. Of the heat in those grains, tunnelling aside, half is carried below 138 cm⁻¹ and nine tenths below 572, and the lowest three branches carry 31%. Tunnelling isn't calculated again for the mean values without four-phonon scattering and with one isotope of each element, but is held at 0.32 W/(m K).", "By the fitted force constants, the lowest optical mode at Γ is 29 cm⁻¹, moving the atoms mostly along b, with 59% of its kinetic energy on Ge, 23% on F and 18% on O; and the lowest mode of the waves that double the cell, at q = (0, 0, 1/2), is 20 cm⁻¹, with 58% of its kinetic energy on Ge, 28% on F and 15% on O. Under 40 cm⁻¹ the fit can be off by tens of cm⁻¹, and can hide a weak instability. A mode can be low because its atoms are heavy, so these shares needn't show which atom is held most loosely.", "At 300 K its phonons are strongly damped. Heat then also shifts their frequencies, which is left out, and can change the value by a third or more. The widths and the four-phonon share may be too high, and the conductivity too low, since the crystal has stiff bonds, with phonons up to 914 cm⁻¹, and where such bonds swing, as in a molecular ion, this method can overstate four-phonon scattering.", "A separate calculation of its harmonic spectrum, by frozen waves, found no imaginary mode at its own wavevectors.", "The remaining notes are on the crystal's structure and ground state.", "Another structure of this formula, one from our own calculations in space group P2_1/c, whose strongest bonds, judged by their lengths, form layers, lies 82 meV per atom below the crystal."]}, "run_times": {"this_property": ["Drawing of randomly displaced supercells: 2 s on 4 vCPUs (AMD EPYC).", "r²SCAN+rVV10 single point, 68 runs: from 6 s (80 atoms, 3 k-points) to 34 s (80 atoms, 2×2×2 k-mesh) on 16 vCPUs, summing to 11 min.", "r²SCAN+rVV10 single point, 22 runs: from 11 s (48 atoms, 3 k-points) to 18 s (48 atoms, 4 k-points) on 4 vCPUs (AMD EPYC), summing to 5.4 min.", "r²SCAN DFPT permittivity and Born charges with their ground state (16 atoms, 36 k-points, further k-points of its own for the field's response): 12 s on 16 vCPUs (AMD EPYC).", "phono3py and FourPhonon, phonon Boltzmann transport with three-phonon scattering and randomly sampled four-phonon processes, after a fit of force constants to given forces (16 atoms, 605 three-phonon q-points): 5.0 min on 16 vCPUs (AMD EPYC).", "Together these used 4.8 vCPU-hours."]}}